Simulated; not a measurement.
{"formula": "Sc6Rh2Sn", "space_group": "Immm", "property": "Mössbauer parameters", "of": {"nucleus": "119Sn"}, "method": {"name": "r²SCAN", "program": "dft", "known_error": "In our tests its isomer shifts missed 27 measured ones by 0.12 mm/s on average, and its splittings were typically a quarter off, and too large for tin(II)."}, "notes": ["The parameters are for atoms at rest. Velocities are for the γ ray of 23.87 keV. The splitting has the sign of eQVzz, for the excited level's tabulated quadrupole moment Q of −132 mb (Stone, IAEA, INDC(NDS)-0833, 2021). A site's number counts its element's sites in the structure's order.", "The isomer shift is against CaSnO₃ or SnO₂, from the density at the nucleus by a straight line that is fitted to the measured shifts of 27 sites. How well it ranks similar crystals hasn't been tested.", "Spin–orbit coupling is left out, which can move the gradients at and beside Sn. In our tests it moved some heavy elements' by next to nothing, and Bi's in Bi₂Se₃ by over half.", "Where the asymmetry is near 1, the signs and Vzz's axis say little."], "values": {"sites": {"Sn1": {"isomer_shift_mm_per_s": 1.63, "quadrupole_splitting_mm_per_s": -0.38, "Vzz_1e21_V_per_m2": 4.62, "asymmetry": 0.03, "Vzz_axis": "along b"}, "Sn2": {"isomer_shift_mm_per_s": 1.74, "quadrupole_splitting_mm_per_s": 0.28, "Vzz_1e21_V_per_m2": 2.92, "asymmetry": 0.98}}, "mean_isomer_shift_mm_per_s": 1.69}, "structure": {"cell": {"a": 8.867, "b": 8.969, "c": 9.648}, "sites": [["Sc", "8l", 0, 0.2912, 0.2371], ["Sc", "8m", 0.1972, 0, 0.1717], ["Sc", "8n", 0.2886, 0.3149, 0], ["Rh", "4g", 0, 0.1632, 0], ["Rh", "4i", 0, 0, 0.3632], ["Sn", "2b", 0, 0.5, 0.5], ["Sn", "2d", 0.5, 0, 0.5]], "relaxed_in": "r²SCAN", "starting_structure": "a calculated one from the Alexandria database"}, "ground_state": {"method": "r²SCAN", "program": "dft", "energy_above_hull_meV_per_atom": 35, "magnetic_order": "none"}, "notes_on_the_results": {"notes": ["At Sn2 the asymmetry is so near 1 that the quadrupole splitting and Vzz have no sign.", "By Löwdin's projections, Sn1's valence shell holds 1.45 s and 3.64 p electrons, of which the p orbital along the axis of Vzz holds 1.19 electrons, and the two across it 1.23 each on average; Sn2's valence shell holds 1.44 s and 3.46 p electrons, of which the p orbital along the axis of Vzz holds 1.09 electrons, and the two across it 1.18 each on average. These counts move charge from anions to cations, so they compare only between sites with like neighbours, and to about 0.03 electron. In our tests an imbalance of under 0.2 electron followed the gradient poorly. In a few test crystals an s electron was worth about +3.6 mm/s of shift, and a p electron −0.4."]}, "run_times": {"this_property": ["r²SCAN single point with electric field gradients, 2 runs (18 atoms): 13 s (256 k-points) and 25 s (500 k-points) on 16 vCPUs (AMD EPYC).", "r²SCAN single point (18 atoms, 256 k-points): 22 s on 16 vCPUs (AMD EPYC).", "Together these used 16 vCPU-minutes."]}}